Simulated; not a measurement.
{"formula": "Mg2CuAgAs2", "space_group": "Pm", "property": "relaxed structure and formation energy", "method": {"name": "r²SCAN", "program": "dft", "known_error": "On compounds other than oxides and halides in our tests, it missed measured formation enthalpies by 0.06 eV per atom and volumes by 1.6% on average. Its competing phases and elements may have used any of our builds. Put on one zero, their energies agreed within 0.13 meV per atom in nine of ten, but about one magnetic run in fifty ended in another state."}, "notes": ["A learned potential took the relaxation's first steps, and DFT finished it. No distortion of lower symmetry was looked for, except any that an order of spins or orbitals brings, so the crystal may be unstable against one.", "The hull is built from a list of measured and predicted phases of these elements, in the same method. Most of those were relaxed by a learned potential and then loosely by DFT, which in a few left the potential's cell as it was.", "In our tests the cohesive energies of 22 transition metals missed by 0.4 eV per atom on average, and a compound carries its elements' errors in proportion.", "A label such as Mg1 counts that element's sites, in the structure's order.", "Our list of phases has no other structure of this formula, so none was compared."], "caution": "Some of these results are doubtful; see the notes after them.", "values": {"formation_energy_eV_per_atom": -0.32, "energy_above_hull_meV_per_atom": 128, "cohesive_energy_eV_per_atom": 2.97, "band_gap_eV": 0.0, "states_at_fermi_level_per_eV_per_atom": 0.03, "unenhanced_sommerfeld_coefficient_mJ_per_K2_per_mol_of_atoms": 0.07, "density_g_per_cm3": 5.54, "volume_Å3_per_atom": 18.49, "magnetic_order": "none", "dimensions_of_bonding": 3, "is_polar": true, "nearest_neighbours_Å": {"Cu–As": 2.48, "Mg–Cu": 2.54, "Mg–Ag": 2.64, "Ag–As": 2.65}, "neighbours": {"Mg1": "4 Cu (1 at 2.55 and 3 at 2.59 Å) and 6 As at 2.93 to 2.98 Å", "Mg2 and Mg5": "2 Cu at 2.54 to 2.57 Å, 2 Ag at 2.68 to 2.69 Å and 6 As at 2.87 to 3.37 Å", "Mg3": "1 Cu at 2.58 Å, 3 Ag (1 at 2.67 and 2 at 2.71 Å) and 6 As (5 at 2.92 to 3.01 and 1 at 3.41 Å)", "Mg4 and Mg6": "1 Cu at 2.58 to 2.59 Å, 3 Ag at 2.64 to 2.66 Å and 6 As at 3.00 to 3.23 Å", "Mg7": "3 Cu (2 at 2.60 and 1 at 2.61 Å), 1 Ag at 2.67 Å and 6 As at 2.94 to 3.12 Å", "Mg8": "2 Cu at 2.55 Å, 2 Ag at 2.69 and 2.70 Å and 5 As (1 at 2.86, 2 at 2.92 and 2 at 2.95 Å)", "Cu1 and Cu3": "4 As at 2.51 to 2.56 Å and 4 Mg at 2.54 to 2.58 Å [CuAs₄ tetrahedron, angles 106 to 114°]", "Cu2 and Cu4": "4 As at 2.48 to 2.67 Å and 4 Mg at 2.58 to 2.61 Å [CuAs₄ tetrahedron]", "Ag1 and Ag4": "4 Mg at 2.64 to 2.68 Å and 4 As at 2.65 to 2.72 Å [AgAs₄ tetrahedron, angles 105 to 114°]", "Ag2 and Ag3": "4 Mg at 2.67 to 2.71 Å and 4 As at 2.67 to 2.73 Å [AgAs₄ tetrahedron, angles 102 to 116°]", "As1": "1 Cu at 2.51 Å, 3 Ag (2 at 2.66 and 1 at 2.67 Å) and 6 Mg at 2.92 to 3.23 Å", "As2 and As8": "3 Cu at 2.57 to 2.67 Å, 1 Ag at 2.72 Å and 6 Mg at 2.93 to 3.08 Å", "As3 and As4": "2 Cu at 2.51 to 2.56 Å, 2 Ag at 2.72 Å and 6 Mg (5 at 2.87 to 3.02 and 1 at 3.37 to 3.41 Å)", "As5": "3 Cu (1 at 2.48 and 2 at 2.55 Å), 1 Ag at 2.73 Å and 6 Mg at 2.86 to 3.12 Å", "As6": "2 Cu at 2.55 Å, 2 Ag at 2.67 and 2.69 Å and 5 Mg (1 at 2.90, 2 at 2.94 and 2 at 2.96 Å)", "As7": "4 Ag (1 at 2.65, 2 at 2.67 and 1 at 2.72 Å) and 6 Mg at 3.01 to 3.23 Å"}, "shortest_distances_of_other_pairs_Å": {"Ag–Ag": 3.99}, "lowest_mixture_of_other_formulas": [{"formula": "Mg3As2", "space_group": "Ia-3", "share_of_atoms": 0.5, "formation_energy_eV_per_atom": -0.794, "structure_is_from": "the Materials Project"}, {"formula": "MgAs4", "space_group": "P4_12_12", "share_of_atoms": 0.167, "formation_energy_eV_per_atom": -0.305, "structure_is_from": "the Materials Project"}, {"formula": "Ag", "share_of_atoms": 0.167}, {"formula": "Cu", "share_of_atoms": 0.167}], "energy_above_that_mixture_meV_per_atom": 128}, "structure": {"cell": {"a": 7.507, "b": 4.221, "c": 14.158, "beta": 98.33}, "sites": [["Mg", "1a", 0, 0, 0], ["Mg", "1a", 0.2364, 0, 0.7431], ["Mg", "1a", 0.4697, 0, 0.4964], ["Mg", "1a", 0.7334, 0, 0.2419], ["Mg", "1b", -0.0124, 0.5, 0.5014], ["Mg", "1b", 0.2305, 0.5, 0.2376], ["Mg", "1b", 0.5041, 0.5, -0.0028], ["Mg", "1b", 0.777, 0.5, 0.7595], ["Cu", "1a", 0.1653, 0, 0.5608], ["Cu", "1a", 0.688, 0, 0.0571], ["Cu", "1a", 0.9483, 0, 0.8181], ["Cu", "1b", 0.1883, 0.5, 0.0537], ["Ag", "1a", 0.4193, 0, 0.306], ["Ag", "1b", 0.4416, 0.5, 0.8066], ["Ag", "1b", 0.6716, 0.5, 0.5693], ["Ag", "1b", 0.9255, 0.5, 0.3099], ["As", "1a", 0.1136, 0, 0.3818], ["As", "1a", 0.3675, 0, 0.1121], ["As", "1a", 0.6456, 0, 0.878], ["As", "1a", 0.881, 0, 0.6356], ["As", "1b", 0.1213, 0.5, 0.8769], ["As", "1b", 0.3399, 0.5, 0.6166], ["As", "1b", 0.6127, 0.5, 0.3752], ["As", "1b", 0.869, 0.5, 0.1157]], "relaxed_in": "r²SCAN", "before_relaxation": {"source": "a calculated one from the Open Quantum Materials Database", "space_group": "Pm", "cell": {"a": 7.573, "b": 4.265, "c": 14.301, "beta": 98.36}, "sites": [["Mg", "1a", 0, 0, 0], ["Mg", "1a", 0.2388, 0, 0.7467], ["Mg", "1a", 0.4815, 0, 0.4972], ["Mg", "1a", 0.7463, 0, 0.2441], ["Mg", "1b", 0.0037, 0.5, 0.5038], ["Mg", "1b", 0.2419, 0.5, 0.2368], ["Mg", "1b", 0.5067, 0.5, 0.0009], ["Mg", "1b", 0.7731, 0.5, 0.7587], ["Cu", "1a", 0.1799, 0, 0.5643], ["Cu", "1a", 0.6902, 0, 0.0597], ["Cu", "1a", 0.9456, 0, 0.8178], ["Cu", "1b", 0.1871, 0.5, 0.0535], ["Ag", "1a", 0.4298, 0, 0.3067], ["Ag", "1b", 0.4417, 0.5, 0.8105], ["Ag", "1b", 0.6838, 0.5, 0.5676], ["Ag", "1b", 0.9395, 0.5, 0.3124], ["As", "1a", 0.1265, 0, 0.3848], ["As", "1a", 0.3697, 0, 0.1128], ["As", "1a", 0.6462, 0, 0.8803], ["As", "1a", 0.8896, 0, 0.6356], ["As", "1b", 0.1189, 0.5, 0.8768], ["As", "1b", 0.3533, 0.5, 0.6196], ["As", "1b", 0.6232, 0.5, 0.3749], ["As", "1b", 0.8734, 0.5, 0.1176]]}}, "notes_on_the_results": {"notes": ["The states at the Fermi level are averaged over about 0.1 eV. Its bands overlap so little that this average may be what gives it most of them, so they and the Sommerfeld coefficient are only rough.", "Through its 5 to 6 As, each Mg shares faces with 1 to 4 Cu and 0 to 3 Ag, edges with 8 to 12 Mg and 0 to 2 Ag, and corners with 5 to 9 Mg (Mg–As–Mg 92 to 179°), 2 to 8 Cu and 4 to 10 Ag. Through its 4 As, each Cu shares faces with 4 Mg, and corners with 10 to 12 Mg, 3 to 8 Cu (Cu–As–Cu 110 to 112°) and 4 to 9 Ag. Through its 4 As, each Ag shares faces with 3 to 4 Mg, an edge with 0 to 1 Mg, and corners with 12 Mg, 4 to 9 Cu and 3 to 8 Ag (Ag–As–Ag 96 to 112°).", "The formation energy is relative to hcp Mg, fcc Cu, fcc Ag and black As (not its usual form).", "No lower state came from starting with parallel spins.", "It has no gap, as the valence and conduction bands overlap, by at least 0.14 eV.", "Its bands, in r²SCAN, touch or overlap only slightly, and that functional can close a real gap."]}, "run_times": {"relaxation_and_ground_state": ["The learned potential PET-MAD, first guess at the structure, which DFT may not use (24 atoms): 16 s on 4 vCPUs (Intel Xeon).", "r²SCAN single point, 6 runs (24 atoms): from 22 s (84 k-points, light settings) to 84 s (216 k-points) on 16 vCPUs (Intel Xeon), summing to 4.8 min.", "r²SCAN relaxation, 2 runs (24 atoms): 44 s (40 k-points, 5 steps) and 64 s (100 k-points, 3 steps) on 16 vCPUs (Intel Xeon).", "r²SCAN single point with band energies, 3 runs (24 atoms, 120 k-points): from 59 s (bands at 11 k-points) to 2.1 min (bands at 179 k-points) on 16 vCPUs (Intel Xeon), summing to 4.6 min.", "Together these used 3.0 vCPU-hours."]}}